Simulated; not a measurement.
{"formula": "Mg2ScTaN4", "space_group": "P2/m", "property": "band gap under pressure", "method": {"name": "r²SCAN, from cells of slightly less and more volume with the shape and atoms relaxed, at 0 K", "program": "dft", "known_error": "In our tests of r²SCAN on nine mostly stiff crystals without moments, the gap's dE/d ln V was on average 1.0 eV from the measured one and its dE/dP 7 meV per GPa, though a soft crystal's error per GPa can be many times that."}, "notes": ["The slopes leave out spin–orbit coupling, which can change them."], "values": {"gap_slope_with_pressure_meV_per_GPa": -7.3, "gap_slope_with_log_volume_eV": 1.46, "least_direct_gap_slope_with_log_volume_eV": 1.46, "hydrostatic_bulk_modulus_GPa": 201}, "structure": {"cell": {"a": 5.36, "b": 3.119, "c": 5.409, "beta": 109.32}, "sites": [["Mg", "1a", 0, 0, 0], ["Mg", "1f", 0, 0.5, 0.5], ["Sc", "1e", 0.5, 0.5, 0], ["Ta", "1g", 0.5, 0, 0.5], ["N", "2m", 0.265, 0, 0.7409], ["N", "2n", 0.2662, 0.5, 0.2662]], "relaxed_in": "r²SCAN", "starting_structure": "a calculated one from the Alexandria database"}, "ground_state": {"method": "r²SCAN", "program": "dft", "energy_above_hull_meV_per_atom": 24, "band_gap_eV": 0.79, "band_gap_with_spin_orbit_eV": 0.79, "magnetic_order": "none"}, "notes_on_the_results": {"notes": ["With 2% less and more volume (steps of 0.02 in ln V), and the shape and atoms relaxed, the pressure changes by +4.18 and −3.84 GPa, which is a bulk modulus of 201 GPa. Each 1% of volume changes a by 0.38%, b by 0.30% and c by 0.30%, and the angles too.", "The r²SCAN gap changes by −30 meV when squeezed and by +28 meV when stretched, so dE/d ln V is 1.46 eV and dE/dP is −7.3 meV per GPa.", "The gap stays direct, so the least direct gap has nearly the same slope.", "The remaining notes are on the crystal's structure and ground state.", "At its size, the gap in r²SCAN is typically 20 to 40% too narrow, by our tests, and can be under half the real one."]}, "run_times": {"this_property": ["r²SCAN relaxation in a fixed cell, 7 runs (8 atoms, 420 k-points): from 5 s (2 steps) to 13 s (3 steps) on 16 vCPUs (AMD EPYC), summing to 71 s.", "r²SCAN single point with band energies, 3 runs (8 atoms, 250 k-points): from 13 s (bands at 108 k-points) to 13 s (bands at 94 k-points) on 4 vCPUs (AMD EPYC), summing to 39 s.", "Together these used 22 vCPU-minutes."]}}